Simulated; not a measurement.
{"material": "amorphous Zr₀.₈Sm₀.₂O₁.₃₈N₀.₃₅ on 4H-SiC", "family": "amorphous insulators on GaN and silicon carbide", "design": {"channel": "4H-SiC", "host": "Zr", "guest": "Sm", "share": 0.2, "nitrogen": 0.2}, "what": "one cell of amorphous Zr₀.₈Sm₀.₂O₁.₃₈N₀.₃₅", "formula": "Sm7Zr30N13O51", "method": "Quenched from the melt with the learned potential PET-MAD, which also gave the vibrations, and relaxed with its cell in r²SCAN (our DFT code). The gap with vibrations is from one snapshot, so its difference from the gap at rest is noisy. A gap is at Γ. It passes over one filled level for every 20 anions, and up to as many empty ones that are spread over fewer than ten atoms. The optical permittivity is from r²SCAN in VASP.", "check_against_measurements": {"summary": "Barriers for holes were compared with 18 photoemission values from three groups, mostly of simple oxides on GaN. A change of insulator within one group's values was 0.63 eV off, against 1.03 eV for predicting no change, but among the metal oxides alone it was hardly better than predicting no change. Barriers for electrons failed the same check (1.6 eV off, no better than no change), and oxynitrides, the interface's own dipole and the other properties are unchecked.", "properties": {"barrier for holes": {"bar": "missed, with an error in a change of 0.63 eV, where 0.5 was allowed and predicting no change gives 1.03", "least_change_taken_as_resolved": "0.65 eV"}}, "failed": {"barrier for electrons": "an error in a change of 1.63 eV, against a bar of 0.50 and 1.60 for predicting no change"}}, "known_limit": "Against 12 measured cases on GaN and SiC, ten of this method's conduction edges were within about 0.8 eV, as often high as low. MgO's was about 3 eV too low, and that of an oxide of Al and Ti 1.5 eV too high. So a change in the barrier for electrons between insulators was no better than predicting none. Where our DFT code holds a lanthanide's 4f shell in the core, it uses pslibrary's PAW files with an added f projector. That projector was set by agreement with VASP, so a repeat in VASP isn't wholly independent.", "caveats": ["The learned potential treated Sm as Y. DFT has Sm with its 4f shell in the core, so the edges leave out any 4f levels.", "By our own rule, a cell is partly crystallised if its cations' strongest Bragg peak is over half a perfect crystal's. Glassy ones have 0.15 to 0.4 of it, and some lie between.", "The hybrid's gaps of these glasses can miss those of real films by about 2 eV either way. Silica's is 9.9 eV against a measured 8.9 (Afanas'ev and Stesmans, 2000), and MgO's barriers on GaN are 2.3 eV for holes and 0.1 for electrons, against a measured 1.2 and 2.8 (Supardan and colleagues, 2019)."], "quench_ps": 13.8, "partly_crystallised": false, "density_g_cm3": 5.799, "optical_permittivity_zz": 5.229, "gap_ev": {"r2scan": 3.206, "hse06": 4.03, "dielectric_dependent_pbe0": 4.31, "dielectric_dependent_pbe0_with_vibrations": 4.189}, "cations": {"Sm": {"anions_around": 7.286, "median_bond_angstrom": 2.409}, "Zr": {"anions_around": 6.167, "median_bond_angstrom": 2.148}}, "largest_force_left_ev_angstrom": 0.048, "structure_from_learned_potential": {"lattice_angstrom": [[11.05, 0.0, 0.0], [0.0, 11.05, 0.0], [0.0, 0.0, 11.05]], "sites_fractional": [["O", 0.7893, 0.3045, 0.6297], ["Zr", 0.5157, 0.6907, 0.9505], ["Zr", 0.3096, 0.0326, 0.4098], ["O", 0.5305, 0.2638, 0.4881], ["Sm", 0.2124, 0.1154, 0.7117], ["N", 0.0222, 0.1107, 0.6078], ["O", 0.6776, 0.4934, 0.2737], ["Sm", 0.7487, 0.8717, 0.0586], ["O", 0.6377, 0.7736, 0.6671], ["O", 0.3471, 0.6688, 0.053], ["Zr", 0.3213, 0.8366, 0.6709], ["O", 0.8191, 0.9885, 0.8931], ["O", 0.3749, 0.7063, 0.8032], ["O", 0.6884, 0.2096, 0.3065], ["Zr", 0.3626, 0.313, 0.4147], ["Zr", 0.1891, 0.4375, 0.6464], ["O", 0.5935, 0.0626, 0.7634], ["O", 0.9898, 0.2176, 0.1054], ["Zr", 0.0739, 0.2012, 0.4453], ["O", 0.3413, 0.4583, 0.9923], ["N", 0.1941, 0.6379, 0.2788], ["Zr", 0.5048, 0.1727, 0.6482], ["N", 0.2646, 0.1883, 0.5232], ["O", 0.1973, 0.8913, 0.3593], ["N", 0.9287, 0.7935, 0.535], ["O", 0.3825, 0.2051, 0.0124], ["O", 0.3834, 0.1927, 0.7813], ["O", 0.8699, 0.7849, 0.7698], ["O", 0.8076, 0.9759, 0.6217], ["O", 0.9755, 0.5084, 0.216], ["Zr", 0.3278, 0.595, 0.4217], ["Zr", 0.2443, 0.5941, 0.8882], ["Zr", 0.704, 0.9155, 0.7599], ["N", 0.6376, 0.6602, 0.0886], ["O", 0.9224, 0.0551, 0.3626], ["O", 0.8603, 0.5355, 0.4681], ["O", 0.1377, 0.587, 0.5091], ["Zr", 0.9534, 0.2581, 0.6932], ["O", 0.3531, 0.9294, 0.0508], ["Zr", 0.0155, 0.4737, 0.3955], ["O", 0.6073, 0.3488, 0.9739], ["O", 0.1049, 0.5567, 0.0207], ["N", 0.3572, 0.4599, 0.5435], ["O", 0.8763, 0.0245, 0.1231], ["Zr", 0.6994, 0.4717, 0.0737], ["Sm", 0.7154, 0.3771, 0.4522], ["N", 0.4098, 0.9727, 0.5744], ["Zr", 0.6413, 0.6684, 0.2738], ["Zr", 0.9769, 0.3973, 0.0634], ["Zr", 0.2542, 0.186, 0.1392], ["O", 0.1695, 0.362, 0.377], ["Zr", 0.9731, 0.9221, 0.673], ["Zr", 0.0268, 0.6861, 0.1619], ["O", 0.4676, 0.6941, 0.3245], ["Zr", 0.9517, 0.6398, 0.8663], ["O", 0.7304, 0.8363, 0.248], ["O", 0.1427, 0.825, 0.1137], ["Zr", 0.8176, 0.8936, 0.4064], ["Zr", 0.7877, 0.6663, 0.5998], ["O", 0.6028, 0.0307, 0.106], ["N", 0.8522, 0.499, 0.9626], ["O", 0.8136, 0.3448, 0.1405], ["N", 0.9691, 0.7947, 0.3], ["Zr", 0.5592, 0.0749, 0.2736], ["Zr", 0.8498, 0.1879, 0.2358], ["O", 0.0335, 0.3649, 0.5614], ["O", 0.1379, 0.2932, 0.7546], ["Sm", 0.3279, 0.8058, 0.2061], ["O", 0.3822, 0.4605, 0.2888], ["Zr", 0.0883, 0.7635, 0.4446], ["Sm", 0.4784, 0.0367, 0.943], ["O", 0.6927, 0.7423, 0.4464], ["Sm", 0.7191, 0.4225, 0.7858], ["Zr", 0.4433, 0.3478, 0.8887], ["Zr", 0.5245, 0.8488, 0.4701], ["O", 0.9121, 0.2482, 0.8747], ["O", 0.8579, 0.5547, 0.7273], ["N", 0.5652, 0.5524, 0.8473], ["O", 0.6517, 0.9867, 0.4257], ["Zr", 0.1952, 0.906, 0.9511], ["O", 0.6423, 0.5254, 0.5924], ["N", 0.4429, 0.9323, 0.3254], ["Zr", 0.2679, 0.5057, 0.1563], ["N", 0.3881, 0.1701, 0.2807], ["N", 0.402, 0.7103, 0.5569], ["O", 0.9135, 0.7432, 0.0247], ["O", 0.5473, 0.3337, 0.7279], ["Sm", 0.0497, 0.9696, 0.2238], ["O", 0.1779, 0.348, 0.1275], ["O", 0.1333, 0.7533, 0.8701], ["O", 0.1053, 0.5474, 0.7708], ["O", 0.1373, 0.0577, 0.0499], ["Zr", 0.4783, 0.5662, 0.6735], ["O", 0.0666, 0.0032, 0.8346], ["O", 0.3326, 0.4708, 0.7708], ["Zr", 0.9536, 0.094, 0.9619], ["O", 0.1565, 0.1172, 0.3005], ["O", 0.3141, 0.9581, 0.817], ["O", 0.5963, 0.8562, 0.9138], ["O", 0.9243, 0.3016, 0.3665], ["O", 0.1518, 0.8676, 0.6072]]}, "structure_after_r2scan": {"lattice_angstrom": [[11.044, -0.04, -0.227], [-0.04, 10.989, -0.03], [-0.227, -0.03, 11.3]], "sites_fractional": [["O", 0.7868, 0.2984, 0.6201], ["Zr", 0.5103, 0.6936, 0.9379], ["Zr", 0.3184, 0.0241, 0.4203], ["O", 0.5311, 0.2733, 0.4945], ["Sm", 0.2174, 0.1104, 0.7201], ["N", 0.0429, 0.093, 0.586], ["O", 0.6804, 0.4938, 0.2606], ["Sm", 0.7466, 0.8618, 0.0546], ["O", 0.6548, 0.8064, 0.6439], ["O", 0.3359, 0.7427, 0.0017], ["Zr", 0.3337, 0.8319, 0.6709], ["O", 0.8066, 0.9894, 0.9093], ["O", 0.374, 0.6857, 0.7836], ["O", 0.6837, 0.2097, 0.3032], ["Zr", 0.3566, 0.3089, 0.4227], ["Zr", 0.1722, 0.4313, 0.6558], ["O", 0.596, 0.0794, 0.7591], ["O", 0.9753, 0.2192, 0.0961], ["Zr", 0.0605, 0.1925, 0.4347], ["O", 0.3647, 0.502, 0.0101], ["N", 0.2108, 0.6288, 0.2593], ["Zr", 0.4881, 0.1814, 0.6442], ["N", 0.3038, 0.1806, 0.5454], ["O", 0.204, 0.8795, 0.3698], ["N", 0.9218, 0.8107, 0.5329], ["O", 0.3915, 0.2306, 0.0254], ["O", 0.3909, 0.1938, 0.8013], ["O", 0.8717, 0.7937, 0.7654], ["O", 0.842, 0.0381, 0.6818], ["O", 0.983, 0.5035, 0.2176], ["Zr", 0.3246, 0.5916, 0.4207], ["Zr", 0.2387, 0.602, 0.8911], ["Zr", 0.7085, 0.9393, 0.7608], ["N", 0.6223, 0.6637, 0.0845], ["O", 0.9195, 0.0586, 0.3534], ["O", 0.8618, 0.5389, 0.4716], ["O", 0.1299, 0.5893, 0.4942], ["Zr", 0.9374, 0.2204, 0.6808], ["O", 0.3391, 0.9862, 0.079], ["Zr", 0.0064, 0.4663, 0.3982], ["O", 0.614, 0.3388, 0.9651], ["O", 0.1111, 0.5471, 0.0215], ["N", 0.3401, 0.4593, 0.5506], ["O", 0.8733, 0.0248, 0.1228], ["Zr", 0.6957, 0.477, 0.0611], ["Sm", 0.709, 0.3752, 0.4439], ["N", 0.4244, 0.9648, 0.5829], ["Zr", 0.6365, 0.6643, 0.2693], ["Zr", 0.9732, 0.3987, 0.0649], ["Zr", 0.2763, 0.1626, 0.1388], ["O", 0.164, 0.353, 0.3837], ["Zr", 0.9845, 0.9218, 0.6745], ["Zr", 0.0373, 0.6794, 0.1628], ["O", 0.4694, 0.6865, 0.3273], ["Zr", 0.9491, 0.6464, 0.8645], ["O", 0.7281, 0.8299, 0.2443], ["O", 0.1446, 0.8238, 0.1142], ["Zr", 0.8175, 0.89, 0.3912], ["Zr", 0.7853, 0.6712, 0.5987], ["O", 0.6029, 0.0282, 0.1159], ["N", 0.8498, 0.5011, 0.9612], ["O", 0.8068, 0.349, 0.1346], ["N", 0.9747, 0.7833, 0.2996], ["Zr", 0.5601, 0.069, 0.2798], ["Zr", 0.8369, 0.1872, 0.221], ["O", 0.0248, 0.3492, 0.5569], ["O", 0.1209, 0.2835, 0.7509], ["Sm", 0.3373, 0.8035, 0.2035], ["O", 0.3827, 0.4536, 0.3007], ["Zr", 0.083, 0.7663, 0.4517], ["Sm", 0.4835, 0.0529, 0.9423], ["O", 0.6966, 0.7341, 0.4377], ["Sm", 0.7255, 0.4104, 0.7837], ["Zr", 0.4445, 0.3607, 0.8935], ["Zr", 0.5343, 0.8366, 0.4805], ["O", 0.9018, 0.2387, 0.8575], ["O", 0.8514, 0.5621, 0.729], ["N", 0.5651, 0.5458, 0.8506], ["O", 0.6666, 0.9843, 0.4277], ["Zr", 0.1987, 0.9033, 0.9572], ["O", 0.6376, 0.5367, 0.5959], ["N", 0.4482, 0.9278, 0.3391], ["Zr", 0.2683, 0.4795, 0.1592], ["N", 0.3933, 0.1649, 0.2928], ["N", 0.4075, 0.7065, 0.5528], ["O", 0.9183, 0.7383, 0.0256], ["O", 0.527, 0.3506, 0.7229], ["Sm", 0.0505, 0.9691, 0.2213], ["O", 0.1806, 0.3262, 0.1255], ["O", 0.1214, 0.7532, 0.8721], ["O", 0.0979, 0.5517, 0.7678], ["O", 0.1249, 0.056, 0.0466], ["Zr", 0.4708, 0.5476, 0.6743], ["O", 0.0656, 0.0012, 0.8358], ["O", 0.3138, 0.4584, 0.787], ["Zr", 0.9494, 0.0944, 0.9597], ["O", 0.1659, 0.1113, 0.3117], ["O", 0.3211, 0.9464, 0.8296], ["O", 0.5938, 0.8571, 0.8973], ["O", 0.916, 0.2985, 0.3566], ["O", 0.1597, 0.86, 0.616]]}, "run_times": ["r²SCAN and HSE06 on the channel's crystal in our DFT code (8 atoms): 8 s on 16 vCPUs (Intel Xeon).", "melt, quench and vibrations of the glass with PET-MAD, 6 runs (101 atoms): 1,404 to 2,249 s each on 4 vCPUs (AMD EPYC, Intel Xeon).", "r²SCAN relaxation of the glass in our DFT code, 6 runs (101 atoms): 191 to 884 s each on 16 vCPUs (AMD EPYC, Intel Xeon).", "levels of the glass in our DFT code, once with HSE06 and twice with dielectric-dependent PBE0, 6 runs (101 atoms): 217 to 870 s each on 16 vCPUs (AMD EPYC, Intel Xeon).", "melt and quench of the insulator on the channel with PET-MAD, 10 runs (274 atoms): 856 to 3,423 s each on 16 vCPUs (AMD EPYC, Intel Xeon).", "r²SCAN relaxation of the stack in our DFT code, 10 runs (370 atoms): 209 to 352 s each on 16 vCPUs (AMD EPYC)."]}